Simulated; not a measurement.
{"property": "migration barrier of a dopant or an impurity", "host": "GaN", "host_structure": "wurtzite", "guest": "Cl", "defect": "interstitial Cl", "charge": 1, "unpaired_electrons": 0, "choice_of_charge": "A rough first look in r²SCAN tried the charges +1 and −1. This one was taken as the lowest of those over part of the gap. It needn't be the stable one at a given Fermi level.", "definition": "The highest point of the lowest path that was found on which the guest can travel without end in at least one direction, counted from the defect's lowest form (a form is a relaxed local minimum), at a fixed charge and spin. As for diffusion in equilibrium, the path needn't pass through that form, though a guest that starts there has to get out of it first. The guest may take a host atom's site while that atom stays beside it (within 3.3 Å for the lowest form, unless the path has a lower one, and about 4.7 Å on the way, or 0.3 Å more in the larger cell). It leaves out the energy to form the defect, and any trapping at others.", "method": "Plane-wave PAW DFT in our DFT code, on the host's r²SCAN lattice, with the supercell fixed and all atoms free. Forms were relaxed from many starts and joined by climbing-image elastic bands, in r²SCAN at 420 eV, in 96 sites with one mean-value k-point. The search then went on from its low forms and hops in 300 sites with one mean-value k-point. In all it took 98 relaxations and 81 bands in r²SCAN. r²SCAN's barrier is from single points on the deciding structures, at 520 eV with 2×2×2 k-points. HSE06's adds to each of those the change from r²SCAN to HSE06 in the 96-site cell, where both relaxed the forms and the bands. HSE06 had no search of its own. The barrier has no spin polarisation. Single points at 420 eV, with the searches' k-points, then tested the lowest form and the highest saddle against r²SCAN's triplet and, if that lay under 2.5 eV above, against a start with opposite spins. Warnings about magnetism can come from those. A charged cell has a uniform background, and no correction, which would nearly cancel in a barrier. There is no zero-point, thermal, spin–orbit or added dispersion term.", "known_errors": "Against measured barriers of interstitials, r²SCAN missed 13 in covalent semiconductors, mostly silicon, by 0.11 eV on average (at worst 0.75 too low); 5 of H, Li and He in TiO₂, SnO₂ and In₂O₃ by 0.42 eV on average (at worst 1.15 too low); and 10 loosely measured ones, most in nitrides, by 0.43 eV on average (at worst 1.15 too low). HSE06 did about as well. None was of a halogen or in HfO₂, ZrO₂ or Al₂O₃, and a measured barrier can include trapping or be along a harder direction. The search can miss a lower form or path. A second one, with other random starts and twice the effort, moved 3 of 97 barriers by over 0.1 eV. VASP, on the same structures, came within 0.02 eV of 18 r²SCAN barriers of closed-shell defects in hosts with a gap, on average, and 0.11 at worst.", "migration_barrier_eV": {"r2SCAN": 1.03, "HSE06": 1.16}, "r2SCAN_barrier_is_for_travel": "in all three dimensions", "directions": {"about": "These are r²SCAN's as relaxed, and those by extent count from form A. Directions and planes are in the conventional cell, and stand for their equivalents, which together may span more dimensions than one path does. All but the lowest had a lighter search, and so are upper bounds.", "r2SCAN_barriers_by_extent_of_travel_eV": {"in all three dimensions": 1.02}}, "path": {"about": "Structures and energies here are r²SCAN's as relaxed, before the final single points, and energies count from form A. A letter stands for all of a form's copies by symmetry, and a hop may be taken either way. Up to five of the lowest forms are listed, with those on the path. Other atoms than those named may lie well off their sites.", "forms": {"A": {"r2SCAN_energy_eV": 0.0, "is": "Cl between the sites. Nearest to the guest are 1 N at 1.69 Å."}, "B": {"r2SCAN_energy_eV": 0.01, "is": "Cl on a site of N, with a displaced N atom 2.7 Å from it. Nearest to the guest are 3 Ga at 2.29 to 2.32 Å, 1 Ga at 2.60 Å and 1 N at 2.66 Å."}, "C": {"r2SCAN_energy_eV": 0.13, "is": "Cl on a site of N, with a displaced N atom 2.7 Å from it. Nearest to the guest are 4 Ga at 2.25 to 2.47 Å and 1 N at 2.70 Å."}, "D": {"r2SCAN_energy_eV": 0.17, "is": "Cl on a site of N, with a displaced N atom 2.7 Å from it. Nearest to the guest are 4 Ga at 2.25 to 2.50 Å and 1 N at 2.71 Å."}, "E": {"r2SCAN_energy_eV": 0.19, "is": "Cl between the sites. Nearest to the guest are 1 N at 1.70 Å."}, "F": {"r2SCAN_energy_eV": 0.51, "is": "Cl between the sites. Nearest to the guest are 1 N at 1.68 Å."}}, "hops": [{"hop": 1, "between": ["F", "A"], "largest_moves": "Ga by 1.4 Å and Cl by 1.1 Å", "r2SCAN_energies_along_it_eV": [0.49, 0.79, 1.02, 0.81, 0.31, 0.0], "is_the_highest": true}, {"hop": 2, "between": ["E", "F"], "largest_moves": "Cl by 1.1 Å", "r2SCAN_energies_along_it_eV": [0.19, 0.39, 0.63, 0.55, 0.49]}, {"hop": 3, "between": ["E", "A"], "largest_moves": "N by 1.1 Å and Cl by 1.1 Å", "r2SCAN_energies_along_it_eV": [0.2, 0.38, 0.25, 0.03, 0.0]}], "a_sequence_of_hops_that_repeats": [1, 2, 3], "at_the_highest_saddle": "Nearest to the guest are 1 N at 1.81 Å, 1 N at 2.08 Å and 1 Ga at 2.11 Å."}, "r2SCAN_as_relaxed_by_sites_in_the_supercell_eV": {"96": 1.02, "300": 1.02, "96, for the larger cell's form and saddle": 1.02}, "structures": {"about": "The cells are the host's r²SCAN ones. The atoms are those within 4.5 Å of the guest, in Å from it, as r²SCAN relaxed them. The saddle needn't lie beside the lowest form.", "space_group": "P6_3mc (186)", "conventional_cell_ang": [[3.183, 0.0, 0.0], [-1.591, 2.757, 0.0], [0.0, 0.0, 5.183]], "supercell_ang": [[0.0, 0.0, 15.55], [15.915, 0.0, 0.0], [-7.957, 13.783, 0.0]], "lowest_form": ["Cl 0.00 0.00 0.00", "N -0.61 0.35 1.53", "Ga -0.57 0.33 -2.10", "Ga 1.35 -0.78 1.73", "N 1.17 -0.68 -1.95", "Ga -2.23 -0.68 1.65", "Ga -0.53 2.27 1.65", "N 1.15 -2.50 0.87", "N 2.74 0.26 0.87", "Ga 1.12 -2.47 -1.12", "Ga 2.69 0.27 -1.12", "N -0.52 2.22 -1.92", "N -2.18 -0.66 -1.92", "N -2.07 -2.44 0.85", "N 1.08 3.02 0.85", "Ga -2.08 -2.44 -1.12", "Ga 1.08 3.02 -1.12", "Ga -0.48 -3.38 1.50", "Ga 2.69 2.11 1.50", "N -3.69 0.29 0.84", "N -2.09 3.05 0.84", "N -0.49 -3.37 -1.74", "N 2.68 2.11 -1.74", "N 1.16 -0.67 3.60", "Ga -3.68 0.29 -1.13", "Ga -2.09 3.05 -1.13", "Ga 1.21 -0.70 -3.87", "Ga -0.49 0.29 4.09", "N -2.13 -0.66 3.57", "N -0.50 2.18 3.57", "N -0.51 0.30 -4.27"], "highest_saddle": ["Cl 0.00 0.00 0.00", "N 0.00 1.29 -1.28", "N 0.00 -1.08 1.78", "Ga 0.00 -1.88 -0.96", "Ga 0.00 0.87 2.26", "Ga 1.68 1.91 -0.46", "Ga -1.68 1.91 -0.46", "N -1.59 1.78 1.51", "N 1.59 1.78 1.51", "N 1.77 -2.16 -1.21", "N -1.77 -2.16 -1.21", "Ga 0.00 0.86 -3.15", "Ga -1.62 -1.98 2.18", "Ga 1.62 -1.98 2.18", "Ga 3.18 -1.01 -0.45", "Ga -3.18 -1.01 -0.45", "N 3.15 0.82 -1.11", "N -3.15 0.82 -1.11", "N 3.17 -1.02 1.49", "N -3.17 -1.02 1.49", "N 0.00 -1.04 -3.62", "Ga 3.17 0.83 2.13", "Ga -3.17 0.83 2.13", "Ga 1.68 -2.00 -3.19", "Ga -1.68 -2.00 -3.19", "N -1.62 3.69 -1.12", "N 1.62 3.69 -1.12", "N 0.00 0.84 4.17", "Ga 1.69 -3.95 -0.43", "Ga -1.69 -3.95 -0.43", "N 1.60 -3.81 1.49", "N -1.60 -3.81 1.49", "N 1.61 1.76 -3.73", "N -1.61 1.76 -3.73", "Ga 1.59 3.61 2.15", "Ga -1.59 3.61 2.15", "Ga 3.18 0.83 -3.07", "Ga -3.18 0.83 -3.07"]}, "warnings_in_any_run_including_those_set_aside": {"cutoff_below_recommended": "The cutoff of 420 eV is below the recommended 500 eV.", "neb_end_point": "The last end point is at least 0.093 eV higher than another geometry on the same side of the energy maximum, so the barrier from this end point is underestimated.", "lost_moment": "An atom or the cell lost its initial magnetic moment."}, "run_times": ["a first look at one charge, with several r²SCAN relaxations side by side, in our DFT code (97 atoms): 186 s on 16 vCPUs (AMD EPYC).", "a stretch of the search, which is many r²SCAN relaxations and elastic bands, in our DFT code, 4 runs (97 to 301 atoms): 3,073 to 6,267 s each on 16 vCPUs (AMD EPYC).", "r²SCAN single point, in our DFT code, 2 runs (97 atoms): 18 to 19 s each on 16 vCPUs (AMD EPYC).", "r²SCAN single point, at the higher cutoff and on the finer mesh, in our DFT code, 5 runs (301 atoms): 344 to 468 s each on 16 vCPUs (AMD EPYC).", "relaxations in r²SCAN and then in HSE06, in our DFT code, 3 runs (97 atoms): 100 to 129 s each on 16 vCPUs (AMD EPYC).", "elastic bands in r²SCAN and then in HSE06, with their ends' relaxations, in our DFT code, 2 runs (97 atoms): 341 to 424 s each on 16 vCPUs (AMD EPYC).", "HSE06 single point, in our DFT code (97 atoms): 78 s on 16 vCPUs (AMD EPYC).", "r²SCAN single points that test a closed shell against spin-polarised states, in our DFT code, 3 runs (97 to 301 atoms): 59 to 599 s each on 16 vCPUs (AMD EPYC)."]}